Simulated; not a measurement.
{"series": "Al(CH3CH(CH2)CH3)3* + CuCl* → Al(CH3CH(CH2)CH3)3Cl* + Cu* (CH3CH(CH2)CH3 is isobutyl, C4H9), on the clean faces of conductors", "what_changes": "the face", "about": "These values are gathered from the members' own records, and the series may have further members that aren't given here. A pair of members is compared in the methods that have both. The methods disagree on it if two put it in opposite orders, each by more than any stated margin, and it's otherwise too close to tell if one is within that margin. Signs are counted likewise. A percentage is null where the mean size is within the margin. Agreement between methods doesn't show that they're right.", "quantities": [{"quantity": "the reaction's energy, in eV", "methods_and_checks": ["Plane-wave PAW DFT. rev-vdW-DF2 made the structures and vibrations, from starts that learned potentials proposed, and r²SCAN+rVV10, optB88-vdW and RPBE are single points on those structures. optB88-vdW is close kin to rev-vdW-DF2, so their agreement shows little, and RPBE has no dispersion, so it binds large fragments too weakly. A star marks what is adsorbed. Each fragment is alone in its cell on a clean face, where a film that grows is crowded and rough. Energies are electronic, with no zero-point energy unless they say so. Against 9 binding energies of H, O and small molecules on Ru, Rh and Ir, derived from measurements, the mean absolute error was 0.33 eV (29% of the mean size) in rev-vdW-DF2, 0.49 (43%) in r²SCAN+rVV10, 0.33 (29%) in optB88-vdW and 0.29 (25%) in RPBE. In rev-vdW-DF2, all of them were too strong. RPBE's error is mostly that of NH₃ and two alkanes, which it binds too weakly or not at all. In rev-vdW-DF2, 7 differences between them of over 0.2 eV (0.61 on average) were 25% off, and 100% had the right sign. So rev-vdW-DF2 missed our pass mark (0.2 eV and 25%, with differences under 50% off and 85% right in sign). Trends between faces are barely tested. No measured case had a halogen, a precursor or a large ligand, or was on Mo or a compound. In all 26 whole reactions that were checked against tabulated enthalpies (of metal halides, carbonyls and RuO₄), all four methods put the way from the gaseous precursor to the film too far uphill, by a mean 1.6 to 1.9 eV a molecule (47% to 57% of the mean size). Their spread doesn't show this error, and how it's shared among the steps is unknown."], "members": [{"member": "η₂-CuAl(001)", "note": "Al(CH3CH(CH2)CH3)3* has a pose 0.20 eV lower in rev-vdW-DF2 that counts as broken, though its Al–C distance is only 2.77 Å, so its energy depends on where a bond is taken to end.", "rev-vdW-DF2": 0.31, "r²SCAN+rVV10": 0.49, "optB88-vdW": 0.21, "RPBE": 0.26}, {"member": "θ-CuAl₂(001)", "note": "Cu* moves distant atoms of the slab by up to 0.63 Å, so its energy may include a change of the face itself.", "rev-vdW-DF2": -0.07, "r²SCAN+rVV10": -0.13, "optB88-vdW": -0.17, "RPBE": -0.08}, {"member": "θ-CuAl₂(101)", "note": "Al(CH3CH(CH2)CH3)3* is taken as it lands from the gas, with no full bond from its Al to the slab. A form with one may be much lower, and may be the one in which it lands on another face.", "rev-vdW-DF2": 0.05, "r²SCAN+rVV10": 0.05, "optB88-vdW": -0.02, "RPBE": -0.2}]}, {"quantity": "the barrier, as the rise from the reactants to the highest of them, the top and the products, in eV"}]}